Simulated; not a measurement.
{"formula": "C10H9FN2O4", "space_group": "P-1", "property": "orbital make-up of the electronic states", "method": {"name": "r²SCAN+rVV10, with Löwdin's projections of the states", "program": "our DFT code", "known_error": "In our tests on 61 crystals, our DFT code and VASP agreed within 0.05 eV on a centre and 1 point on a share nine times in ten, but another choice of orbitals often changes a share by 10 to 60% of itself, and typically moves a centre by 0.1 eV, or by 0.3 for an early metal's d and 0.7 for a metal's p."}, "notes": ["Our DFT code projects the states on free atoms' orbitals, made orthogonal by Löwdin's method, and our own script averages over energy, so counts and shares are approximate.", "A shell's centre is the mean energy of the middle 80% of its filled states, over all its element's atoms, and its marks are the means around their 10% and 90% points. Its count includes its share of the bonds, so a formally empty shell has one too.", "What a shell has below the lowest energy that is counted, as in the 2s bands of N, O and F, is left out, so its count can be short.", "Energies are from the valence-band top, and states are counted down to −12 eV. A shell may have gaps between its marks, so its centre is a mean and needn't be a level. Weight in a distant band can pull a mark far out, and the centre too.", "The shares of the highest filled and the lowest empty state are means over any states that are degenerate with them. Those within 0.3 eV can differ, since a flatter band nearby can outweigh that state.", "The rest of the states lies in shells that aren't named, such as most elements' outer s, or in no orbital, as between the atoms.", "The remaining notes are on the crystal's structure and ground state.", "In a crystal of molecules, the gap in r²SCAN+rVV10 was typically 35 to 45% narrower than by G₀W₀ in our tests."], "values": {"filled_shells": {"C 2p": {"electrons_per_atom": 2.6, "centre_eV": -5.24, "lower_mark_eV": -9.3, "upper_mark_eV": -1.3}, "H 1s": {"electrons_per_atom": 0.7, "centre_eV": -5.35, "lower_mark_eV": -9.5, "upper_mark_eV": -2.2}, "O 2p": {"electrons_per_atom": 4.4, "centre_eV": -3.46, "lower_mark_eV": -8.0, "upper_mark_eV": -0.7}, "N 2p": {"electrons_per_atom": 2.5, "centre_eV": -6.44, "lower_mark_eV": -9.6, "upper_mark_eV": -1.0}, "F 2p": {"electrons_per_atom": 5.2, "centre_eV": -6.19, "lower_mark_eV": -9.6, "upper_mark_eV": -3.4}}, "shares_within_0.3_eV_of_the_valence_band_top_percent": {"O 2p": 58, "C 2p": 25, "N 2p": 7, "H 1s": 5, "the rest": 4}, "shares_within_0.3_eV_of_the_conduction_band_bottom_percent": {"O 2p": 41, "C 2p": 29, "N 2p": 26, "F 2p": 1, "H 1s": 1, "the rest": 3}, "shares_of_the_highest_filled_state_percent": {"O 2p": 66, "C 2p": 20, "N 2p": 5, "H 1s": 5, "the rest": 4}, "shares_of_the_lowest_empty_state_percent": {"O 2p": 41, "C 2p": 30, "N 2p": 25, "H 1s": 1, "F 2p": 1, "the rest": 3}}, "structure": {"cell": {"a": 6.577, "b": 7.153, "c": 10.717, "alpha": 72.59, "beta": 75.41, "gamma": 74.69}, "sites": [["C", "2i", 0.0033, 0.2428, 0.4372], ["C", "2i", 0.0028, 0.2735, 0.6554], ["C", "2i", 0.033, 0.7662, 0.7834], ["C", "2i", 0.093, 0.2196, 0.0797], ["C", "2i", 0.1144, 0.2329, 0.5361], ["C", "2i", 0.2213, 0.6799, 0.316], ["C", "2i", 0.2229, 0.7167, 0.5325], ["C", "2i", 0.3272, 0.1647, 0.273], ["C", "2i", 0.3306, 0.6812, 0.4112], ["C", "2i", 0.4179, 0.1011, 0.1444], ["H", "2i", 0.0106, 0.8046, 0.9765], ["H", "2i", 0.1317, 0.8794, 0.7429], ["H", "2i", 0.1405, 0.6195, 0.7917], ["H", "2i", 0.1522, 0.3567, 0.0252], ["H", "2i", 0.287, 0.1932, 0.521], ["H", "2i", 0.3166, 0.716, 0.6021], ["H", "2i", 0.4559, 0.0318, 0.8354], ["H", "2i", 0.4932, 0.2219, 0.0739], ["H", "2i", 0.5041, 0.6507, 0.3879], ["O", "2i", 0.2498, 0.5953, 0.1208], ["O", "2i", 0.2696, 0.0545, 0.0898], ["O", "2i", 0.4537, 0.1735, 0.3365], ["O", "2i", 0.462, 0.3767, 0.8294], ["N", "2i", 0.1065, 0.2101, 0.312], ["N", "2i", 0.3434, 0.6306, 0.1943], ["F", "2i", 0.119, 0.2614, 0.7445]], "relaxed_in": "r²SCAN+rVV10", "starting_structure": "a measured one from the Crystallography Open Database"}, "ground_state": {"method": "r²SCAN+rVV10", "program": "our DFT code", "energy_above_hull_meV_per_atom": 400, "magnetic_order": "none"}, "notes_on_the_results": {"notes": ["The remaining notes are on the crystal's structure and ground state.", "Its volume ends 5% smaller than in the measured structure from which it began. The calculation leaves out thermal and zero-point expansion."]}, "run_times": {"this_property": ["Our DFT code, r²SCAN+rVV10 single point with density of states (52 atoms, 48 k-points, 486-point k-mesh for the density of states): 97 s on 16 vCPUs (AMD EPYC)."]}}